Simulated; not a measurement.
{"formula": "Pb3O2(OH)Cl", "space_group": "Pmc2_1", "property": "band gap under pressure", "method": {"name": "r²SCAN+rVV10, from cells of slightly less and more volume with the shape and atoms relaxed, at 0 K", "program": "dft", "known_error": "In our tests of r²SCAN on nine mostly stiff crystals without moments, the gap's dE/d ln V was on average 1.0 eV from the measured one and its dE/dP 7 meV per GPa, though a soft crystal's error per GPa can be many times that."}, "notes": ["Its molecules, chains or layers are only weakly bound to one another, so the modulus, and any slope per GPa, is rough.", "The slopes leave out spin–orbit coupling, which can change them.", "The remaining notes are on the crystal's structure and ground state.", "The gap in r²SCAN+rVV10 is typically 20 to 30% too narrow, by our tests.", "With spin–orbit coupling a gap in r²SCAN+rVV10 is usually too narrow, so it needn't be nearer the real one than the gap without."], "caution": "The crystal's structure or ground state is in some doubt; see the notes after the results.", "values": {"gap_slope_with_pressure_meV_per_GPa": -58.2, "gap_slope_with_log_volume_eV": 1.88, "least_direct_gap_slope_with_log_volume_eV": 1.82, "hydrostatic_bulk_modulus_GPa": 32.3}, "structure": {"cell": {"a": 5.791, "b": 6.87, "c": 15.079}, "sites": [["Pb", "2a", 0, 0.0354, 0], ["Pb", "2a", 0, 0.1255, 0.273], ["Pb", "2a", 0, 0.4296, 0.61], ["Pb", "2b", 0.5, 0.0854, 0.6407], ["Pb", "2b", 0.5, 0.2105, 0.8737], ["Pb", "2b", 0.5, 0.2949, 0.4278], ["O", "2a", 0, 0.2002, 0.7248], ["O", "2b", 0.5, 0.1646, 0.0289], ["O", "4c", 0.248, 0.0415, 0.3783], ["O", "4c", 0.2506, 0.2157, 0.5489], ["H", "2a", 0, 0.2797, 0.7785], ["H", "2b", 0.5, 0.2831, 0.0643], ["Cl", "2a", 0, 0.4716, 0.8959], ["Cl", "2b", 0.5, 0.4545, 0.1988]], "relaxed_in": "r²SCAN+rVV10", "starting_structure": "a measured one from the Crystallography Open Database"}, "ground_state": {"method": "r²SCAN+rVV10", "program": "dft", "energy_above_hull_meV_per_atom": 0, "band_gap_eV": 2.5, "band_gap_with_spin_orbit_eV": 2.38, "magnetic_order": "none"}, "notes_on_the_results": {"notes": ["With 2% less and more volume (steps of 0.02 in ln V), and the shape and atoms relaxed, the pressure changes by +0.70 and −0.59 GPa, which is a bulk modulus of 32.3 GPa. Each 1% of volume changes a by 0.19%, b by 0.48% and c by 0.33%.", "The r²SCAN+rVV10 gap changes by −37 meV when squeezed and by +39 meV when stretched, so dE/d ln V is 1.88 eV and dE/dP is −58.2 meV per GPa.", "The least direct gap changes by −35 meV when squeezed and by +38 meV when stretched, so its dE/d ln V is 1.82 eV and its dE/dP is −56.3 meV per GPa.", "The remaining notes are on the crystal's structure and ground state.", "The ground state's band edges weren't searched for again with spin–orbit coupling, so its gap with that may be too wide."]}, "run_times": {"this_property": ["r²SCAN+rVV10 relaxation in a fixed cell, 6 runs (32 atoms, 72 k-points): from 29 s (2 steps) to 2.5 min (7 steps) on 16 vCPUs, summing to 7.7 min.", "r²SCAN+rVV10 single point with band energies, 3 runs (32 atoms, 18 k-points, bands at 46 k-points): 18 to 23 s each on 16 vCPUs (AMD EPYC), summing to 59 s.", "Together these used 2.3 vCPU-hours."]}}